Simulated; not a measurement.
{"formula": "LiCaPb", "space_group": "P-6m2", "property": "electric field gradients and quadrupole couplings", "method": {"name": "r²SCAN", "program": "our DFT code", "known_error": "In our tests on 74 crystals, 83 quadrupole couplings of various elements lay typically 10% from the measured ones, and within 25% four times in five, though small ones can be far off."}, "notes": ["The gradients are for atoms at rest. Vzz is the tensor's principal value of largest size. A coupling is the size of eQVzz/h, for the isotope's tabulated quadrupole moment Q (Stone, IAEA, INDC(NDS)-0833, 2021). A site's number counts its element's sites in the structure's order.", "Spin–orbit coupling is left out, which can move the gradients at and beside Pb. In our tests it moved some heavy elements' by next to nothing, and Bi's in Bi₂Se₃ by over half.", "We haven't compared a gradient at Pb1 and Pb2 with measurement, so the known error doesn't cover it."], "values": {"sites": {"Li1": {"Vzz_1e21_V_per_m2": 0.18, "asymmetry": 0.0, "Vzz_axis": "along c", "isotope": "7Li", "quadrupole_coupling_size_MHz": 0.176, "highest_NQR_line_MHz": 0.088}, "Li2": {"Vzz_1e21_V_per_m2": 0.09, "asymmetry": 0.0, "Vzz_axis": "along c", "isotope": "7Li", "quadrupole_coupling_size_MHz": 0.09, "highest_NQR_line_MHz": 0.045}, "Ca1": {"Vzz_1e21_V_per_m2": -0.63, "asymmetry": 0.0, "isotope": "43Ca", "quadrupole_coupling_size_MHz": 0.625, "highest_NQR_line_MHz": 0.134}, "Ca2": {"Vzz_1e21_V_per_m2": -0.45, "asymmetry": 0.0, "isotope": "43Ca", "quadrupole_coupling_size_MHz": 0.443, "highest_NQR_line_MHz": 0.095}, "Pb1": {"Vzz_1e21_V_per_m2": 12.9, "asymmetry": 0.0}, "Pb2": {"Vzz_1e21_V_per_m2": 53.4, "asymmetry": 0.0}}}, "structure": {"cell": {"a": 4.946, "c": 10.957}, "sites": [["Li", "1a", 0, 0, 0], ["Li", "2h", "1/3", "2/3", 0.3039], ["Ca", "1f", "2/3", "1/3", 0.5], ["Ca", "2i", "2/3", "1/3", 0.1662], ["Pb", "1c", "1/3", "2/3", 0], ["Pb", "2g", 0, 0, 0.3478]], "relaxed_in": "r²SCAN", "starting_structure": "a measured one from the Crystallography Open Database"}, "ground_state": {"method": "r²SCAN", "program": "our DFT code", "energy_above_hull_meV_per_atom": 0, "magnetic_order": "none"}, "repeats": [{"of": "a calculation of field gradients", "report": ["Electric field gradients at Li, by VASP in r²SCAN, for the crystal at rest. Vzz is the tensor's principal value of largest size, in 10²¹ V/m², and η its asymmetry. C_Q is the size of eQVzz/h, for ⁷Li, which has spin 3/2 and Q = −40 mb. Every atom is held where it was in our DFT code's calculation of the field gradients.", "Li1: Vzz = +0.188 along c and η = 0, so ⁷Li has C_Q = 0.182 MHz and its NQR line at 0.091 MHz.", "Li2: Vzz = +0.101 along c and η = 0, so ⁷Li has C_Q = 0.097 MHz and its NQR line at 0.049 MHz.", "Of these sites Li1 counts, since its gradient is the largest.", "Vzz at other sites: Ca1 −0.63, Ca2 −0.45, Pb1 +13.5, Pb2 +52.4.", "Spin–orbit coupling is left out, which can move the gradients at and beside Pb.", "In our tests in r²SCAN, gradients of under 10²¹ V/m² differed between the two codes by 0.09 × 10²¹ or more at one site in ten.", "The number of sites follows from the structure, which the repeat holds, so it isn't checked."]}], "notes_on_the_results": {"notes": ["At Ca1, Ca2, Pb1 and Pb2, a coarser mesh of k-points may change the gradient by up to a quarter, or by 0.04 × 10²¹ V/m² where it is small."]}, "run_times": {"this_property": ["Our DFT code, r²SCAN single point with electric field gradients (9 atoms, 2,312 k-points): 16 s on 16 vCPUs (AMD EPYC).", "Our DFT code, r²SCAN single point with electric field gradients (9 atoms, 1,014 k-points): 27 s on 4 vCPUs (AMD EPYC).", "Together these used 6.1 vCPU-minutes."]}}